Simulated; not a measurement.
{"formula": "Ba2IrH5", "space_group": "I4mm", "property": "spin–orbit splittings at the band edges", "method": {"name": "r²SCAN with spin–orbit coupling", "program": "dft", "known_error": "In our tests on 11 semiconductors with no atom heavier than tellurium, r²SCAN's split-off energies were typically 5% under the measured ones (in Carrier and Wei, arXiv:cond-mat/0403409), while its gaps are usually too narrow, and its spin splittings have had only one test against measurement (Sakano et al., arXiv:1205.3005)."}, "notes": ["The bands, and so the gap, were made self-consistent with spin–orbit coupling, with no atom moved.", "Coordinates of k are in the reciprocal axes of the conventional cell."], "caution": "The crystal's structure or ground state is in some doubt; see the notes after the results.", "values": {"r²SCAN_gap_without_the_coupling_eV": 0.46, "r²SCAN_gap_with_the_coupling_eV": 0.44, "valence_top_at": "near k = (0.46, 0.46, 0.5)", "conduction_bottom_at": "zone-boundary point k = (0.5, 0.5, 0.5)", "valence_spin_splitting_meV": 43, "conduction_spin_splitting_meV": 0}, "structure": {"cell": {"a": 5.634, "c": 8.258}, "sites": [["Ba", "4b", 0, 0.5, 0], ["Ir", "2a", 0, 0, 0.2443], ["H", "2a", 0, 0, 0.0279], ["H", "8c", 0.2113, 0.2113, 0.2527]], "relaxed_in": "r²SCAN", "starting_structure": "a calculated one, made by putting other elements into a structure from the Materials Project or the Crystallography Open Database and relaxing it with the learned potential PET-OMat"}, "ground_state": {"method": "r²SCAN", "program": "dft", "energy_above_hull_meV_per_atom": 1, "magnetic_order": "none"}, "notes_on_the_results": {"notes": ["Without the coupling, neither edge is a threefold level that lies clear of the other bands, so no split-off energy is given.", "Spins at the valence edge: the band's two branches lie 43 meV apart. The edge is a valley away from the k-points at which time reversal makes them meet, so it has no linear coefficient. Of such points the band comes nearest to the edge at the zone-boundary point k = (0.5, 0.5, 0), 34 meV lower, near which its branches part by 2αk, with α of 0.36 eV Å along [1 −1 0], 0.14 along [1 1 0], and next to nothing at right angles to both.", "Spins at the conduction edge: the band's two branches lie within 1 meV of each other. The edge is a valley away from the k-points at which time reversal makes them meet, so it has no linear coefficient. Of such points the band comes nearest to the edge at the zone-boundary point k = (0, 0, 1), 98 meV higher, near which its branches part by 2αk, with α of 0.07 eV Å across [0 0 1] and next to nothing along it.", "The remaining notes are on the crystal's structure and ground state.", "In r²SCAN, a gap as narrow as this crystal's is often half the real one, or less."]}, "run_times": {"this_property": ["r²SCAN+SOC single point with band energies (8 atoms, 5×5×5 k-mesh, with a search for the band edges over many further k-points): 13 s on 16 vCPUs (Intel Xeon)."]}}